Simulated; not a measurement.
{"formula": "GdAlO3", "space_group": "Pnma", "property": "core-level binding energy in X-ray photoemission", "of": {"line": "Gd 3d5/2"}, "method": {"name": "HSE06 without the valence electrons' spin–orbit coupling, with a core electron taken out of one atom in a supercell of 80 atoms, and the valence electrons relaxed (ΔSCF), but with at most seven electrons in that atom's 4f shell", "program": "The DFT code for the core holes, with the earlier builds' PAW data, and the DFT code for the rest", "known_error": "In our tests without moments, this calculation in HSE06 put 15 measured lines of elements past Ti too low by 0.4 to 2.8 eV. From a many-body calculation of the free atom, the DFT code estimates that HSE06 puts this level 5.1 eV (0.43%) too low, which isn't added."}, "notes": ["The spins were started in the crystal's antiferromagnetic order. The calculated moment on Gd, if it is real, would split the line into a multiplet. The hole's spin is lined up with it in the cheaper way, and only that one energy is given. Whether the hole leaves its atom in the same spin state isn't checked.", "The hole leaves the supercell charged. The DFT code adds 0.48 eV for its periodic images, with the electrons' permittivity of 4.5 to 4.7 that it gives in PBEsol.", "Counted from the valence band's top, an energy tells as much of that top as of the atom's charge, and a spectrum that is counted from the Fermi level would lie higher.", "A real line of Gd is often split, since a hole can change the filling of the f shell or couple to it, and this gives only one energy for it.", "The energies are the calculation's own, with no measured line to set their scale. In the supercell, the DFT code's search for a lower state of the electrons was off. Satellites, vibrations and surfaces are left out.", "The remaining notes are on the crystal's structure and ground state.", "The gap in r²SCAN is typically 20 to 30% too narrow, by our tests.", "r²SCAN can choose the wrong magnetic order, or give one to a crystal that really has none."], "structure": {"cell": {"a": 5.307, "b": 7.444, "c": 5.247}, "sites": [["Gd", "4c", 0.0396, 0.25, 0.4911], ["Al", "4a", 0, 0, 0], ["O", "4c", 0.4849, 0.25, 0.5742], ["O", "8d", 0.2147, 0.5395, 0.7152]], "relaxed_in": "r²SCAN", "starting_structure": "a measured one from the Crystallography Open Database"}, "values": {"binding_energy_from_the_valence_band_top_eV": 1179.75, "counted_from": "the valence band's top"}, "ground_state": {"method": "r²SCAN", "program": "dft", "energy_above_hull_meV_per_atom": 0, "magnetic_order": "antiferromagnetic"}, "notes_on_the_results": {"notes": ["The 4f shell of the atom with the hole is limited to the seven electrons of Gd³⁺, as in the final state of the main line. The hole would otherwise draw in more. The limit also keeps the empty 4f orbitals out of ordinary bonding, which may make the energy a little too high.", "The same calculation in plain r²SCAN gives 1184.33 eV. Part of that difference is the core's own, and alike in all of the element's crystals."]}, "run_times": {"this_property": ["HSE06 single point (20 atoms, 32 k-points, spin-polarised): 50 s on 16 vCPUs (AMD EPYC).", "PBEsol DFPT permittivity and Born charges with their ground state (20 atoms, 54 k-points, 96-point k-mesh for the field's response in a reduced basis, spin-polarised): 2.0 min on 16 vCPUs (AMD EPYC).", "pydefect, image-charge correction: 2 s on 4 vCPUs (AMD EPYC).", "r²SCAN single point (20 atoms, 32 k-points, spin-polarised): 22 s on 4 vCPUs (AMD EPYC).", "HSE06 ΔSCF core-level binding energy from a ground state and a core-hole run (80 atoms, 8 k-points, spin-polarised): 5.8 min on 16 vCPUs (Intel Xeon).", "r²SCAN ΔSCF core-level binding energy from a ground state and a core-hole run (80 atoms, 8 k-points, spin-polarised): 4.2 min on 16 vCPUs (Intel Xeon).", "Together these used 3.4 vCPU-hours."]}}